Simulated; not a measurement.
{"material": "IrO₂ on AlGaN₂(0001)", "family": "contacts to nitride semiconductors", "design": {"semiconductor": "AlGaN2", "face": "(0001)", "contact": "IrO2"}, "name": "IrO₂ on AlGaN₂(0001)", "semiconductor": "AlGaN2", "semiconductor_face": "(0001)", "contact": "IrO2", "contact_structure": "rutile type", "contact_space_group": "P4_2/mnm", "spin": "none, so any magnetic order is left out", "terminating_element": null, "segregated_element": null, "method": "Periodic cells of alternating semiconductor and contact, each with two interfaces and its own orientation of the contact, which takes the strain. The learned potential PET-MAD chose each cell's endings and arrangement. Our DFT code then relaxed all but the semiconductor's middle in r²SCAN (PAW, 480 eV). A barrier joins r²SCAN's Fermi level to the bulk's HSE06 band edges through the electrostatic potential in that middle, with spin–orbit coupling in the valence edge. It is the named face's, and the interface energy is the mean of that face's and the opposite one's. The interface energy is against the bulk semiconductor and the strained contact, whose strain energy is the learned potential's, at the chemical potentials given, which are in the middle of any range that is left free, and against the pure element for any added atoms. That with no reservoir has each cell at the potentials that favour it least, of those that the two crystals allow with the difference between the two mixed elements held as given. A relaxation has settled once its forces are under 0.12 eV/Å and the next step promises under 0.03 eV, or once they are under 0.35 eV/Å and two steps have gained under 0.03 eV.", "check_against_measurements": {"summary": "This method failed its comparison with measurements on such contacts. Against published electron barriers of 13 contacts on GaN and AlN, it was 1.16 eV off (root mean square), though studies of n-type and p-type layers differ by more than that among themselves. Within one study, the difference between two contacts was 1.00 eV off, which is worse than the 0.42 eV of predicting none. AlGaN₂, BN, most compounds and interface energies are unchecked. That comparison came before the search was made to favour stoichiometric faces, and a rerun of most of its cases was still worse than predicting none. The calculated gaps of GaN and AlN are 3.15 and 5.61 eV, against a measured 3.43 (Liu et al., MRS Proceedings) and 6.02 (Physical Review B 82, 075208, 2010). So these values are this method's, and aren't known to be a real contact's.", "properties": {}}, "notes": ["across this face the ordered alloy is a stack of pure planes, and each face is tried with only three of its four endings, so which parent compound's layer the contact meets, and a surplus of up to a plane, needn't be a preference", "on this polar face the barrier is rough, as the potential's slope in the semiconductor's middle is followed in a straight line to the face", "every interface is clean and at 0 K; the search lets the outer 3 to 4 Å of each crystal mix, which for a reactive metal can take up most or all of the contact, as that may be only 11 Å thick", "the search is short and can miss the lowest arrangement, and the barriers have no image lowering or band bending", "the k-mesh is shifted to leave out the zone's centre, so states at a band's very edge aren't sampled; a negative barrier means that the Fermi level lies in the band, and its size is rough", "VASP supplied the band edges' small steps from the k-mesh to the true extrema, and the spin–orbit shift", "the two mixed elements' chemical potentials differ as the energies of formation of AlN and GaN do, or as nearly as the contact allows", "in choosing the cells, any more or less N than a stoichiometric face has was priced at whichever end of the semiconductor's range of chemical potentials favours it least", "AlGaN₂ is an ordered crystal, which stands for the alloy with equal parts", "the search could add or remove outer atoms, so the element that meets the contact needn't be the one that usually ends this face"], "caution": "Some of these results are doubtful; see the notes after them.", "electron_barrier_eV": 2.08, "hole_barrier_eV": 2.11, "hse06_band_gap_eV": 4.18, "interface_energy_J_per_m2": -2.37, "interface_energy_with_no_reservoir_J_per_m2": -0.57, "values_are": "means over the cells", "cells_without_a_result": 0, "barrier_standard_error_eV": 0.44, "barrier_standard_error_is": "from these cells' scatter", "chemical_potentials_against_the_elements_eV": {"Al": -2.6, "Ga": -0.65, "N": -0.65, "Ir": -1.42, "O": -0.71}, "cells": [{"contact_face": "(101)", "contact_strains_percent": [5.1, -0.8], "area_angstrom2": 51.4, "formula": "Al30Ga31Ir16N52O41", "electron_barrier_eV": 2.52, "hole_barrier_eV": 1.67, "interface_energy_J_per_m2": -2.52, "rough_electron_barrier_at_the_opposite_face_eV": 3.29, "k_mesh": [6, 4, 1], "largest_force_eV_per_angstrom": 0.068, "relaxation_settled": true, "thickest_mixed_layer_angstrom": 2.4, "contact_atoms": 57, "contact_atoms_over_3.6_angstrom_from_the_semiconductors": 22, "structure_from_the_learned_potential": {"lattice_angstrom": [[0.0, 5.448, 0.0], [-9.436, 0.0, 0.0], [-1.139, 2.431, 35.996]], "species": ["O", "O", "O", "Ir", "Ir", "Ir", "Ir", "Ga", "O", "O", "O", "O", "O", "O", "Al", "O", "O", "O", "O", "Al", "Al", "Al", "Al", "Al", "N", "N", "N", "N", "N", "N", "Ga", "Ga", "Ga", "Ga", "Ga", "Ga", "N", "N", "N", "N", "N", "N", "Al", "Al", "Al", "Al", "Al", "Al", "N", "N", "N", "N", "N", "N", "Ga", "Ga", "Ga", "Ga", "Ga", "Ga", "N", "N", "N", "N", "N", "N", "Al", "Al", "Al", "Al", "Al", "Al", "N", "N", "N", "N", "N", "N", "Ga", "Ga", "Ga", "Ga", "Ga", "Ga", "N", "N", "N", "N", "N", "N", "Al", "Al", "Al", "Al", "Al", "Al", "N", "N", "N", "N", "N", "N", "Ga", "Ga", "Ga", "Ga", "Ga", "Ga", "Al", "Al", "N", "N", "N", "N", "N", "N", "Al", "Al", "Al", "Al", "N", "N", "N", "N", "Ga", "Ga", "Ga", "Ga", "Ga", "Ga", "O", "O", "O", "O", "O", "O", "O", "O", "Ir", "Ir", "Ir", "Ir", "O", "O", "O", "O", "O", "O", "O", "O", "Ir", "Ir", "Ir", "Ir", "O", "O", "O", "O", "O", "O", "O", "O", "Ir", "Ir", "Ir", "Ir", "O", "O", "O", "O"], "cartesian_positions_angstrom": [[-1.048, 3.009, -15.913], [-6.602, 0.534, -15.641], [-5.824, 3.004, -15.81], [-2.296, 1.618, -15.254], [-2.399, 4.28, -15.215], [-4.916, 1.422, -15.102], [-7.449, 3.843, -15.111], [-8.424, 1.479, -14.923], [-8.918, 5.062, -14.597], [-3.524, 0.22, -14.416], [-0.908, 1.494, -13.745], [-5.539, 1.462, -13.109], [-1.874, 4.506, -13.065], [-6.852, 3.806, -13.118], [-0.054, 5.237, -12.822], [-7.936, 0.904, -12.752], [-4.634, 4.491, -12.579], [-3.092, 1.942, -12.555], [-9.287, 3.458, -12.532], [-3.228, 0.107, -12.432], [-1.479, 2.774, -12.438], [-6.283, 5.393, -12.437], [-4.641, 2.766, -12.292], [-7.831, 2.61, -12.25], [-0.051, 0.032, -10.668], [-6.303, 5.446, -10.536], [-3.137, 0.016, -10.505], [-1.553, 2.739, -10.504], [-4.741, 2.697, -10.432], [-7.801, 2.707, -10.408], [-7.917, 4.572, -9.905], [-1.554, 4.56, -9.887], [-4.719, 4.545, -9.864], [-3.112, 1.823, -9.848], [-0.003, 1.797, -9.877], [-6.273, 1.777, -9.774], [-7.876, 4.549, -7.909], [-4.719, 4.54, -7.886], [-1.57, 4.546, -7.897], [-3.141, 1.818, -7.877], [0.0, 1.806, -7.899], [-6.283, 1.803, -7.836], [-7.87, 2.727, -7.341], [-3.144, 0.002, -7.33], [-1.568, 2.727, -7.339], [-4.708, 2.725, -7.314], [-0.003, 5.449, -7.322], [-6.295, 5.433, -7.314], [-6.295, 5.441, -5.416], [-7.867, 2.727, -5.431], [-3.147, 5.446, -5.423], [-4.718, 2.724, -5.415], [-0.003, 0.001, -5.422], [-1.573, 2.728, -5.43], [-7.868, 4.538, -4.76], [-9.438, 1.819, -4.766], [-4.718, 4.539, -4.762], [-6.293, 1.815, -4.768], [-1.576, 4.541, -4.764], [-3.144, 1.816, -4.767], [-7.864, 4.54, -2.798], [-9.436, 1.816, -2.798], [-4.718, 4.54, -2.798], [-6.291, 1.816, -2.798], [-1.573, 4.54, -2.798], [-3.145, 1.816, -2.798], [-6.291, 5.448, -2.226], [-7.864, 2.724, -2.226], [-3.145, 5.448, -2.226], [-4.718, 2.724, -2.226], [0.0, 0.0, -2.226], [-1.573, 2.724, -2.226], [-6.291, 5.448, -0.334], [-7.864, 2.724, -0.334], [-3.145, 5.448, -0.334], [-4.718, 2.724, -0.334], [0.0, 0.0, -0.334], [-1.573, 2.724, -0.334], [-7.864, 4.54, 0.334], [-9.436, 1.816, 0.334], [-4.718, 4.54, 0.334], [-6.291, 1.816, 0.334], [-1.573, 4.54, 0.334], [-3.145, 1.816, 0.334], [-7.864, 4.54, 2.3], [-9.436, 1.816, 2.3], [-4.718, 4.54, 2.3], [-6.291, 1.816, 2.3], [-1.573, 4.54, 2.3], [-3.145, 1.816, 2.3], [-6.291, 5.448, 2.872], [-7.864, 2.724, 2.872], [-3.145, 5.448, 2.872], [-4.718, 2.724, 2.872], [0.0, 0.0, 2.872], [-1.573, 2.724, 2.872], [-6.302, 5.45, 4.76], [-7.878, 2.722, 4.762], [-3.149, 5.452, 4.767], [-4.721, 2.722, 4.771], [-0.022, 0.0, 4.757], [-1.59, 2.725, 4.764], [-7.876, 4.542, 5.421], [-9.448, 1.813, 5.418], [-4.731, 4.547, 5.434], [-6.304, 1.813, 5.428], [-1.583, 4.537, 5.428], [-3.153, 1.812, 5.439], [-4.742, 2.72, 7.945], [-9.444, -0.005, 7.914], [-1.585, 4.513, 7.402], [-3.184, 1.782, 7.409], [-6.304, 1.811, 7.395], [-7.882, 4.527, 7.392], [-4.755, 4.52, 7.379], [-0.004, 1.801, 7.369], [-7.877, 2.716, 7.997], [-6.315, -0.004, 7.972], [-3.18, -0.044, 7.981], [-1.589, 2.674, 7.971], [-7.853, 2.772, 9.872], [-6.323, 0.036, 9.841], [-3.156, -0.065, 9.867], [-1.592, 2.644, 9.849], [-4.79, 4.722, 10.772], [0.036, 2.004, 10.85], [-6.317, 1.813, 10.668], [-7.887, 4.564, 10.625], [-1.585, 4.505, 10.497], [-3.162, 1.804, 10.562], [-9.443, 0.022, 9.741], [-4.738, 2.775, 9.772], [-4.629, 1.081, 11.697], [-0.234, 3.836, 11.698], [-7.062, 2.379, 12.395], [-7.213, 5.139, 12.35], [-2.638, 2.536, 12.454], [-2.241, 5.277, 12.514], [-8.403, 1.049, 13.143], [-5.911, 3.786, 13.168], [-3.599, 1.04, 13.36], [-1.287, 3.771, 13.347], [-0.305, 2.211, 14.022], [-4.602, 4.946, 14.05], [-4.978, 2.269, 14.102], [-9.319, 4.972, 14.079], [-2.678, 0.843, 15.092], [-7.376, 0.823, 15.087], [-2.191, 3.572, 15.096], [-6.923, 3.538, 15.089], [-1.223, 1.95, 15.832], [-6.002, 1.966, 15.835], [-8.3, 4.689, 15.824], [-3.651, 4.679, 15.833], [-0.329, 5.77, 16.584], [-5.092, 5.809, 16.629], [-9.21, 3.055, 16.578], [-4.505, 3.043, 16.59], [-2.723, 4.455, 17.594], [-7.447, 4.488, 17.642], [-2.148, 1.717, 17.606], [-6.887, 1.768, 17.627], [-1.254, 5.533, 18.335], [-6.002, 5.625, 18.411], [-8.365, 2.862, 18.394], [-3.587, 2.807, 18.374], [-0.409, 3.908, 19.123], [-4.963, 4.026, 19.207], [-9.22, 1.151, 19.073], [-4.53, 1.277, 19.12]]}, "structure_relaxed_in_r2scan": {"lattice_angstrom": [[0.0, 5.448, 0.0], [-9.436, 0.0, 0.0], [-1.043, 2.433, 35.982]], "species": ["O", "O", "O", "Ir", "Ir", "Ir", "Ir", "Ga", "O", "O", "O", "O", "O", "O", "Al", "O", "O", "O", "O", "Al", "Al", "Al", "Al", "Al", "N", "N", "N", "N", "N", "N", "Ga", "Ga", "Ga", "Ga", "Ga", "Ga", "N", "N", "N", "N", "N", "N", "Al", "Al", "Al", "Al", "Al", "Al", "N", "N", "N", "N", "N", "N", "Ga", "Ga", "Ga", "Ga", "Ga", "Ga", "N", "N", "N", "N", "N", "N", "Al", "Al", "Al", "Al", "Al", "Al", "N", "N", "N", "N", "N", "N", "Ga", "Ga", "Ga", "Ga", "Ga", "Ga", "N", "N", "N", "N", "N", "N", "Al", "Al", "Al", "Al", "Al", "Al", "N", "N", "N", "N", "N", "N", "Ga", "Ga", "Ga", "Ga", "Ga", "Ga", "Al", "Al", "N", "N", "N", "N", "N", "N", "Al", "Al", "Al", "Al", "N", "N", "N", "N", "Ga", "Ga", "Ga", "Ga", "Ga", "Ga", "O", "O", "O", "O", "O", "O", "O", "O", "Ir", "Ir", "Ir", "Ir", "O", "O", "O", "O", "O", "O", "O", "O", "Ir", "Ir", "Ir", "Ir", "O", "O", "O", "O", "O", "O", "O", "O", "Ir", "Ir", "Ir", "Ir", "O", "O", "O", "O"], "cartesian_positions_angstrom": [[-1.087, 3.05, -15.88], [-6.694, 0.579, -15.614], [-5.859, 3.053, -15.777], [-2.33, 1.641, -15.221], [-2.418, 4.305, -15.162], [-4.968, 1.458, -15.064], [-7.48, 3.897, -15.11], [-8.536, 1.523, -14.892], [-8.941, 5.046, -14.576], [-3.576, 0.246, -14.384], [-0.914, 1.503, -13.765], [-5.585, 1.504, -13.056], [-1.885, 4.52, -13.066], [-6.902, 3.859, -13.162], [-0.055, 5.228, -12.77], [-7.961, 0.912, -12.77], [-4.655, 4.487, -12.565], [-3.078, 1.959, -12.578], [-9.283, 3.448, -12.522], [-3.256, 0.119, -12.436], [-1.476, 2.787, -12.426], [-6.292, 5.406, -12.423], [-4.62, 2.77, -12.259], [-7.812, 2.612, -12.26], [-0.056, 0.027, -10.68], [-6.316, 5.446, -10.528], [-3.147, 0.019, -10.522], [-1.555, 2.734, -10.51], [-4.732, 2.704, -10.415], [-7.789, 2.709, -10.423], [-7.923, 4.569, -9.897], [-1.561, 4.562, -9.886], [-4.726, 4.553, -9.85], [-3.108, 1.819, -9.832], [0.005, 1.797, -9.882], [-6.27, 1.778, -9.765], [-7.88, 4.55, -7.914], [-4.723, 4.546, -7.881], [-1.571, 4.547, -7.906], [-3.137, 1.818, -7.872], [0.001, 1.809, -7.907], [-6.285, 1.804, -7.834], [-7.871, 2.728, -7.331], [-3.144, 0.002, -7.318], [-1.565, 2.729, -7.329], [-4.709, 2.727, -7.307], [-0.006, 5.452, -7.318], [-6.3, 5.436, -7.302], [-6.296, 5.441, -5.411], [-7.867, 2.728, -5.429], [-3.145, 5.447, -5.42], [-4.715, 2.725, -5.413], [-0.002, 0.002, -5.422], [-1.568, 2.728, -5.428], [-7.869, 4.539, -4.759], [-9.436, 1.818, -4.764], [-4.717, 4.541, -4.759], [-6.293, 1.817, -4.768], [-1.573, 4.541, -4.763], [-3.141, 1.817, -4.765], [-7.864, 4.54, -2.798], [-9.436, 1.816, -2.798], [-4.718, 4.54, -2.798], [-6.291, 1.816, -2.798], [-1.573, 4.54, -2.798], [-3.145, 1.816, -2.798], [-6.291, 5.448, -2.226], [-7.864, 2.724, -2.226], [-3.145, 5.448, -2.226], [-4.718, 2.724, -2.226], [0.0, 0.0, -2.226], [-1.573, 2.724, -2.226], [-6.291, 5.448, -0.334], [-7.864, 2.724, -0.334], [-3.145, 5.448, -0.334], [-4.718, 2.724, -0.334], [0.0, 0.0, -0.334], [-1.573, 2.724, -0.334], [-7.864, 4.54, 0.334], [-9.436, 1.816, 0.334], [-4.718, 4.54, 0.334], [-6.291, 1.816, 0.334], [-1.573, 4.54, 0.334], [-3.145, 1.816, 0.334], [-7.864, 4.54, 2.3], [-9.436, 1.816, 2.3], [-4.718, 4.54, 2.3], [-6.291, 1.816, 2.3], [-1.573, 4.54, 2.3], [-3.145, 1.816, 2.3], [-6.291, 5.448, 2.872], [-7.864, 2.724, 2.872], [-3.145, 5.448, 2.872], [-4.718, 2.724, 2.872], [0.0, 0.0, 2.872], [-1.573, 2.724, 2.872], [-6.292, 5.451, 4.763], [-7.863, 2.726, 4.762], [-3.143, 5.444, 4.772], [-4.719, 2.721, 4.772], [-0.001, -0.003, 4.773], [-1.578, 2.72, 4.772], [-7.857, 4.538, 5.426], [-9.432, 1.82, 5.418], [-4.723, 4.543, 5.42], [-6.298, 1.815, 5.428], [-1.573, 4.532, 5.433], [-3.148, 1.808, 5.433], [-4.74, 2.736, 7.913], [-9.417, 0.011, 7.906], [-1.565, 4.518, 7.413], [-3.159, 1.794, 7.411], [-6.303, 1.822, 7.389], [-7.854, 4.544, 7.386], [-4.731, 4.541, 7.378], [0.011, 1.816, 7.376], [-7.869, 2.735, 7.992], [-6.289, 0.012, 7.989], [-3.162, -0.043, 7.976], [-1.562, 2.676, 7.972], [-7.852, 2.793, 9.874], [-6.307, 0.069, 9.868], [-3.14, -0.103, 9.872], [-1.584, 2.613, 9.863], [-4.794, 4.741, 10.887], [0.062, 2.029, 10.889], [-6.288, 1.859, 10.627], [-7.869, 4.588, 10.614], [-1.54, 4.495, 10.432], [-3.182, 1.776, 10.463], [-9.409, 0.02, 9.715], [-4.746, 2.753, 9.724], [-4.52, 1.186, 11.698], [-0.24, 3.916, 11.697], [-7.004, 2.468, 12.362], [-7.186, 5.196, 12.356], [-2.605, 2.735, 12.604], [-2.164, 5.467, 12.627], [-8.337, 1.173, 13.16], [-5.86, 3.896, 13.166], [-3.522, 1.176, 13.397], [-1.25, 3.899, 13.388], [-0.251, 2.331, 14.064], [-4.522, 5.063, 14.078], [-4.952, 2.359, 14.101], [-9.248, 5.082, 14.095], [-2.652, 0.973, 15.16], [-7.314, 0.924, 15.109], [-2.126, 3.694, 15.146], [-6.875, 3.651, 15.113], [-1.169, 2.074, 15.866], [-5.953, 2.079, 15.858], [-8.244, 4.796, 15.841], [-3.591, 4.797, 15.875], [-0.28, 5.891, 16.587], [-5.037, 5.917, 16.645], [-9.132, 3.158, 16.591], [-4.463, 3.162, 16.588], [-2.683, 4.552, 17.615], [-7.399, 4.598, 17.66], [-2.064, 1.84, 17.632], [-6.803, 1.893, 17.665], [-1.21, 5.62, 18.344], [-5.93, 5.724, 18.429], [-8.308, 2.957, 18.408], [-3.549, 2.912, 18.36], [-0.377, 3.982, 19.111], [-4.924, 4.113, 19.233], [-9.151, 1.232, 19.068], [-4.424, 1.344, 19.14]]}}, {"contact_face": "(101)", "contact_strains_percent": [5.1, -0.8], "area_angstrom2": 51.4, "formula": "Al32Ga30Ir16N55O41", "electron_barrier_eV": 1.64, "hole_barrier_eV": 2.55, "interface_energy_J_per_m2": -2.21, "rough_electron_barrier_at_the_opposite_face_eV": 3.96, "k_mesh": [6, 4, 1], "largest_force_eV_per_angstrom": 0.084, "relaxation_settled": true, "thickest_mixed_layer_angstrom": 2.0, "contact_atoms": 57, "contact_atoms_over_3.6_angstrom_from_the_semiconductors": 17, "structure_from_the_learned_potential": {"lattice_angstrom": [[0.0, 5.448, 0.0], [-9.436, 0.0, 0.0], [3.889, -0.249, 36.616]], "species": ["O", "O", "O", "Ir", "Ir", "Ir", "Ir", "O", "N", "O", "O", "O", "O", "O", "Al", "O", "O", "Al", "Al", "Al", "O", "O", "Al", "Al", "N", "N", "N", "N", "N", "N", "Ga", "Ga", "Ga", "Ga", "Ga", "Ga", "N", "N", "N", "N", "N", "N", "Al", "Al", "Al", "Al", "Al", "Al", "N", "N", "N", "N", "N", "N", "Ga", "Ga", "Ga", "Ga", "Ga", "Ga", "N", "N", "N", "N", "N", "N", "Al", "Al", "Al", "Al", "Al", "Al", "N", "N", "N", "N", "N", "N", "Ga", "Ga", "Ga", "Ga", "Ga", "Ga", "N", "N", "N", "N", "N", "N", "Al", "Al", "Al", "Al", "Al", "Al", "N", "N", "N", "N", "N", "N", "Ga", "Ga", "Ga", "Ga", "Ga", "Ga", "N", "N", "N", "N", "N", "N", "Al", "Al", "Al", "Al", "Al", "Al", "N", "N", "N", "N", "N", "Ga", "N", "Ga", "Ga", "Ga", "Ga", "Ga", "O", "O", "O", "O", "O", "Al", "Al", "O", "O", "O", "Ir", "Ir", "Ir", "Ir", "O", "O", "O", "O", "O", "O", "O", "O", "Ir", "Ir", "Ir", "Ir", "O", "O", "O", "O", "O", "O", "O", "O", "Ir", "Ir", "Ir", "Ir", "O", "O", "O", "O"], "cartesian_positions_angstrom": [[-9.09, 5.103, -15.865], [-4.34, 5.127, -15.83], [-5.047, 2.296, -15.77], [-0.901, 3.725, -15.315], [-3.462, 1.352, -15.17], [-5.96, 4.181, -15.119], [-8.129, 1.336, -15.114], [-2.101, 2.485, -14.559], [-6.79, 0.249, -14.5], [-7.398, 3.02, -14.464], [-0.486, 3.807, -13.275], [-4.045, 1.22, -13.186], [-8.792, 1.465, -13.183], [-5.318, 4.285, -13.136], [-1.636, 2.577, -12.546], [-1.628, 0.746, -12.663], [-3.074, 3.626, -12.573], [-7.805, 2.844, -12.536], [-0.011, 5.403, -12.418], [-6.334, 0.135, -12.396], [-7.809, 4.634, -12.458], [-6.283, 1.91, -12.455], [-4.682, 2.758, -12.371], [-3.137, 5.364, -12.324], [-1.54, 2.708, -10.576], [-7.918, 2.715, -10.531], [-0.03, 5.439, -10.499], [-3.185, 0.019, -10.456], [-6.239, 5.45, -10.469], [-4.688, 2.746, -10.459], [-7.862, 4.535, -9.914], [-6.305, 1.838, -9.905], [-1.581, 4.516, -9.871], [-3.118, 1.839, -9.84], [-0.006, 1.805, -9.862], [-4.721, 4.542, -9.792], [-1.577, 4.529, -7.891], [-7.863, 4.54, -7.902], [-6.293, 1.822, -7.893], [-3.135, 1.818, -7.871], [-0.004, 1.812, -7.882], [-4.717, 4.54, -7.841], [-7.862, 2.729, -7.341], [0.004, 5.441, -7.342], [-6.302, 0.008, -7.334], [-4.723, 2.717, -7.322], [-3.139, -0.001, -7.317], [-1.566, 2.722, -7.313], [-6.296, 5.45, -5.421], [-7.865, 2.725, -5.426], [-3.142, 5.449, -5.414], [-4.719, 2.721, -5.415], [-0.002, -0.001, -5.428], [-1.572, 2.725, -5.412], [-7.865, 4.54, -4.77], [-9.433, 1.814, -4.77], [-4.721, 4.541, -4.771], [-6.295, 1.816, -4.768], [-1.57, 4.542, -4.764], [-3.146, 1.817, -4.763], [-7.864, 4.54, -2.798], [-9.436, 1.816, -2.798], [-4.718, 4.54, -2.798], [-6.291, 1.816, -2.798], [-1.573, 4.54, -2.798], [-3.145, 1.816, -2.798], [-6.291, 5.448, -2.226], [-7.864, 2.724, -2.226], [-3.145, 5.448, -2.226], [-4.718, 2.724, -2.226], [0.0, 0.0, -2.226], [-1.573, 2.724, -2.226], [-6.291, 5.448, -0.334], [-7.864, 2.724, -0.334], [-3.145, 5.448, -0.334], [-4.718, 2.724, -0.334], [0.0, 0.0, -0.334], [-1.573, 2.724, -0.334], [-7.864, 4.54, 0.334], [-9.436, 1.816, 0.334], [-4.718, 4.54, 0.334], [-6.291, 1.816, 0.334], [-1.573, 4.54, 0.334], [-3.145, 1.816, 0.334], [-7.864, 4.54, 2.3], [-9.436, 1.816, 2.3], [-4.718, 4.54, 2.3], [-6.291, 1.816, 2.3], [-1.573, 4.54, 2.3], [-3.145, 1.816, 2.3], [-6.291, 5.448, 2.872], [-7.864, 2.724, 2.872], [-3.145, 5.448, 2.872], [-4.718, 2.724, 2.872], [0.0, 0.0, 2.872], [-1.573, 2.724, 2.872], [-6.293, 5.451, 4.762], [-7.859, 2.728, 4.778], [-3.152, 5.452, 4.778], [-4.717, 2.728, 4.761], [0.002, -0.006, 4.773], [-1.577, 2.718, 4.773], [-7.852, 4.549, 5.437], [-9.433, 1.813, 5.415], [-4.732, 4.537, 5.426], [-6.277, 1.814, 5.424], [-1.578, 4.536, 5.416], [-3.158, 1.824, 5.439], [-6.26, 1.82, 7.38], [-4.748, 4.542, 7.383], [-1.584, 4.521, 7.388], [-7.839, 4.557, 7.422], [-3.17, 1.831, 7.424], [-9.423, 1.797, 7.387], [-1.561, 2.695, 7.936], [-7.825, 2.712, 7.915], [-9.447, 5.42, 7.935], [-3.182, 5.434, 7.92], [-6.257, 0.045, 8.024], [-4.752, 2.766, 8.027], [-7.796, 2.706, 9.776], [-1.53, 2.63, 9.86], [-3.213, 5.425, 9.783], [-9.478, 5.358, 9.862], [-6.24, 0.099, 9.966], [-9.323, 1.734, 10.38], [-4.769, 2.817, 9.973], [-1.681, 4.454, 10.384], [-7.802, 4.534, 10.35], [-3.203, 1.806, 10.357], [-4.7, 4.607, 10.771], [-6.318, 1.882, 10.785], [-7.687, 4.147, 12.15], [-8.425, 1.6, 12.097], [-2.521, 4.335, 12.111], [-3.253, 1.443, 12.162], [-5.154, 4.959, 12.724], [-8.958, 3.208, 12.906], [-1.984, 0.49, 12.906], [-5.8, 2.231, 12.732], [-1.028, 2.056, 13.256], [-9.908, 4.779, 13.256], [-6.484, 3.873, 13.717], [-4.46, 1.151, 13.718], [-2.026, 3.679, 14.017], [-8.91, 0.953, 14.013], [-8.162, 2.801, 14.528], [-2.778, 0.078, 14.525], [-7.354, 5.407, 14.608], [-3.586, 2.688, 14.61], [-5.23, 1.206, 15.592], [-9.767, 1.084, 15.804], [-5.709, 3.932, 15.591], [-1.168, 3.807, 15.808], [-6.614, 5.555, 16.413], [-1.934, 5.558, 16.462], [-9.004, 2.824, 16.47], [-4.323, 2.834, 16.415], [-8.137, 4.5, 17.168], [-3.473, 4.51, 17.134], [-7.459, 1.76, 17.126], [-2.802, 1.787, 17.166], [-5.157, 3.063, 18.236], [-9.817, 2.992, 18.279], [-5.792, 0.342, 18.221], [-1.118, 0.271, 18.268], [-6.66, 2.043, 18.964], [-1.937, 1.971, 18.979], [-9.011, 4.702, 18.967], [-4.306, 4.732, 18.938], [-8.16, 0.944, 19.679], [-3.519, 0.982, 19.641], [-7.478, 3.647, 19.655], [-2.777, 3.681, 19.664]]}, "structure_relaxed_in_r2scan": {"lattice_angstrom": [[0.0, 5.448, 0.0], [-9.436, 0.0, 0.0], [3.889, -0.25, 36.597]], "species": ["O", "O", "O", "Ir", "Ir", "Ir", "Ir", "O", "N", "O", "O", "O", "O", "O", "Al", "O", "O", "Al", "Al", "Al", "O", "O", "Al", "Al", "N", "N", "N", "N", "N", "N", "Ga", "Ga", "Ga", "Ga", "Ga", "Ga", "N", "N", "N", "N", "N", "N", "Al", "Al", "Al", "Al", "Al", "Al", "N", "N", "N", "N", "N", "N", "Ga", "Ga", "Ga", "Ga", "Ga", "Ga", "N", "N", "N", "N", "N", "N", "Al", "Al", "Al", "Al", "Al", "Al", "N", "N", "N", "N", "N", "N", "Ga", "Ga", "Ga", "Ga", "Ga", "Ga", "N", "N", "N", "N", "N", "N", "Al", "Al", "Al", "Al", "Al", "Al", "N", "N", "N", "N", "N", "N", "Ga", "Ga", "Ga", "Ga", "Ga", "Ga", "N", "N", "N", "N", "N", "N", "Al", "Al", "Al", "Al", "Al", "Al", "N", "N", "N", "N", "N", "Ga", "N", "Ga", "Ga", "Ga", "Ga", "Ga", "O", "O", "O", "O", "O", "Al", "Al", "O", "O", "O", "Ir", "Ir", "Ir", "Ir", "O", "O", "O", "O", "O", "O", "O", "O", "Ir", "Ir", "Ir", "Ir", "O", "O", "O", "O", "O", "O", "O", "O", "Ir", "Ir", "Ir", "Ir", "O", "O", "O", "O"], "cartesian_positions_angstrom": [[-9.062, 5.13, -15.851], [-4.315, 5.107, -15.8], [-5.018, 2.333, -15.783], [-0.948, 3.778, -15.258], [-3.471, 1.329, -15.127], [-5.938, 4.132, -15.104], [-8.076, 1.297, -15.095], [-2.15, 2.52, -14.517], [-6.766, 0.215, -14.518], [-7.411, 3.003, -14.484], [-0.508, 3.819, -13.262], [-4.08, 1.187, -13.153], [-8.808, 1.475, -13.219], [-5.33, 4.254, -13.145], [-1.658, 2.582, -12.529], [-1.631, 0.748, -12.679], [-3.096, 3.629, -12.562], [-7.81, 2.856, -12.525], [-0.008, 5.409, -12.416], [-6.315, 0.135, -12.389], [-7.805, 4.651, -12.503], [-6.304, 1.907, -12.477], [-4.697, 2.744, -12.352], [-3.126, 5.361, -12.294], [-1.543, 2.708, -10.578], [-7.914, 2.724, -10.545], [-0.018, 5.441, -10.509], [-3.178, 0.018, -10.443], [-6.239, 5.449, -10.478], [-4.7, 2.74, -10.454], [-7.859, 4.537, -9.897], [-6.311, 1.835, -9.886], [-1.574, 4.516, -9.863], [-3.121, 1.841, -9.831], [-0.007, 1.81, -9.86], [-4.72, 4.54, -9.783], [-1.574, 4.53, -7.891], [-7.862, 4.541, -7.899], [-6.296, 1.822, -7.888], [-3.136, 1.821, -7.868], [-0.004, 1.814, -7.884], [-4.717, 4.541, -7.837], [-7.864, 2.728, -7.332], [0.004, 5.444, -7.335], [-6.301, 0.008, -7.324], [-4.724, 2.719, -7.314], [-3.138, 0.0, -7.313], [-1.566, 2.722, -7.309], [-6.294, 5.45, -5.417], [-7.865, 2.726, -5.423], [-3.141, 5.449, -5.412], [-4.718, 2.72, -5.412], [-0.0, -0.001, -5.426], [-1.57, 2.725, -5.41], [-7.865, 4.54, -4.772], [-9.433, 1.814, -4.771], [-4.72, 4.541, -4.773], [-6.294, 1.817, -4.769], [-1.569, 4.541, -4.767], [-3.145, 1.817, -4.766], [-7.864, 4.54, -2.798], [-9.436, 1.816, -2.798], [-4.718, 4.54, -2.798], [-6.291, 1.816, -2.798], [-1.573, 4.54, -2.798], [-3.145, 1.816, -2.798], [-6.291, 5.448, -2.226], [-7.864, 2.724, -2.226], [-3.145, 5.448, -2.226], [-4.718, 2.724, -2.226], [0.0, 0.0, -2.226], [-1.573, 2.724, -2.226], [-6.291, 5.448, -0.334], [-7.864, 2.724, -0.334], [-3.145, 5.448, -0.334], [-4.718, 2.724, -0.334], [0.0, 0.0, -0.334], [-1.573, 2.724, -0.334], [-7.864, 4.54, 0.334], [-9.436, 1.816, 0.334], [-4.718, 4.54, 0.334], [-6.291, 1.816, 0.334], [-1.573, 4.54, 0.334], [-3.145, 1.816, 0.334], [-7.864, 4.54, 2.3], [-9.436, 1.816, 2.3], [-4.718, 4.54, 2.3], [-6.291, 1.816, 2.3], [-1.573, 4.54, 2.3], [-3.145, 1.816, 2.3], [-6.291, 5.448, 2.872], [-7.864, 2.724, 2.872], [-3.145, 5.448, 2.872], [-4.718, 2.724, 2.872], [0.0, 0.0, 2.872], [-1.573, 2.724, 2.872], [-6.291, 5.453, 4.766], [-7.857, 2.729, 4.784], [-3.151, 5.453, 4.784], [-4.716, 2.729, 4.766], [0.003, -0.006, 4.776], [-1.575, 2.718, 4.777], [-7.85, 4.55, 5.433], [-9.432, 1.812, 5.412], [-4.732, 4.538, 5.424], [-6.275, 1.814, 5.422], [-1.576, 4.536, 5.413], [-3.158, 1.826, 5.435], [-6.26, 1.821, 7.382], [-4.746, 4.544, 7.384], [-1.582, 4.522, 7.386], [-7.838, 4.559, 7.418], [-3.169, 1.834, 7.421], [-9.424, 1.798, 7.384], [-1.56, 2.696, 7.936], [-7.827, 2.714, 7.91], [-9.446, 5.421, 7.935], [-3.18, 5.437, 7.915], [-6.256, 0.045, 8.023], [-4.751, 2.767, 8.027], [-7.797, 2.706, 9.765], [-1.527, 2.63, 9.859], [-3.208, 5.426, 9.773], [-9.476, 5.356, 9.861], [-6.235, 0.095, 9.964], [-9.318, 1.733, 10.383], [-4.771, 2.814, 9.973], [-1.682, 4.454, 10.386], [-7.799, 4.532, 10.358], [-3.202, 1.806, 10.364], [-4.687, 4.607, 10.767], [-6.328, 1.882, 10.776], [-7.698, 4.147, 12.15], [-8.419, 1.609, 12.1], [-2.53, 4.34, 12.114], [-3.245, 1.44, 12.159], [-5.157, 4.968, 12.758], [-8.961, 3.218, 12.917], [-1.986, 0.498, 12.918], [-5.799, 2.241, 12.77], [-1.029, 2.061, 13.267], [-9.911, 4.785, 13.268], [-6.487, 3.872, 13.731], [-4.46, 1.15, 13.732], [-2.027, 3.68, 14.029], [-8.913, 0.954, 14.026], [-8.183, 2.806, 14.532], [-2.762, 0.083, 14.534], [-7.36, 5.388, 14.625], [-3.584, 2.669, 14.627], [-5.239, 1.202, 15.619], [-9.783, 1.09, 15.827], [-5.708, 3.929, 15.616], [-1.164, 3.812, 15.834], [-6.619, 5.541, 16.428], [-1.937, 5.552, 16.477], [-9.006, 2.823, 16.481], [-4.332, 2.816, 16.428], [-8.128, 4.477, 17.177], [-3.478, 4.494, 17.144], [-7.47, 1.744, 17.121], [-2.821, 1.761, 17.172], [-5.18, 3.055, 18.227], [-9.814, 2.983, 18.29], [-5.802, 0.338, 18.23], [-1.114, 0.264, 18.279], [-6.684, 2.039, 18.973], [-1.937, 1.963, 18.969], [-9.006, 4.694, 18.974], [-4.316, 4.712, 18.938], [-8.162, 0.928, 19.68], [-3.497, 0.942, 19.647], [-7.485, 3.634, 19.665], [-2.788, 3.65, 19.651]]}}], "notes_on_the_results": {"notes": ["in all of its cells the two crystals have mixed, so the interface isn't abrupt: the barrier there is that of the mixed layer found, and not of the contact's own crystal and face, and the interface energy includes the heat of that reaction, as far as this thin cell and short search let it go", "the search could add or remove atoms at the chemical potentials given, as if from a reservoir, and the interface energy includes what that gained; had the two crystals been their only source, with pure elements left over or the alloy's proportions shifted, the same cells would give −0.57 J/m², or less if those elements reacted in turn"]}, "run_times": ["structure search with the learned potential PET-MAD, 3 runs (170 to 238 atoms): 851 to 1,386 s each on 16 vCPUs (AMD EPYC).", "r²SCAN relaxation in our DFT code, 2 runs (170 to 174 atoms): 362 to 455 s each on 16 vCPUs (AMD EPYC).", "r²SCAN single point in our DFT code (170 atoms): 916 s on 16 vCPUs (AMD EPYC).", "r²SCAN single point in our DFT code (174 atoms): 208 s on 16 vCPUs (AMD EPYC)."]}